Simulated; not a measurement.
{"formula": "TlGaTe2", "space_group": "I4/mcm", "property": "relaxed structure and ground state", "method": {"name": "AM05", "program": "VASP 6.6.1", "in_general": "The crystal is relaxed with density functional theory in VASP, a plane-wave PAW code, using AM05, a GGA functional, with spin. DFT starts from a learned potential's guess (PET-MAD or PET-OMat) where that lies near the starting structure, and from the starting structure too where the guess goes far. A few collinear magnetic orders are tried wherever a moment survives, and the relaxation keeps the starting symmetry unless such an order lowers it. All this is at 0 K, for perfectly ordered crystals, without zero-point energy, spin–orbit coupling, a Hubbard U or long-range dispersion forces. VASP gives the energies, forces and stresses, and our own optimiser moves the atoms and the cell, with the stress corrected for the finite cutoff.", "caveats": ["Spin–orbit coupling, which is left out, may narrow or close this gap. In our tests on 202 insulators with thallium, pooled over methods from PBE and r²SCAN to hybrids and G₀W₀, it took 0.15 eV off the gap in the median, and up to 1.0."]}, "structure": {"cell": {"a": 8.438, "c": 6.804}, "sites": [["Tl", "4a", 0, 0, 0.25], ["Ga", "4b", 0, 0.5, 0.25], ["Te", "8h", 0.1708, 0.6708, 0]], "relaxed_in": "AM05", "starting_structure": "a measured one from the Crystallography Open Database", "before_relaxation": {"space_group": "I4/mcm", "cell": {"a": 8.429, "c": 6.865}, "sites": [["Tl", "4a", 0, 0, 0.25], ["Ga", "4b", 0, 0.5, 0.25], ["Te", "8h", 0.17, 0.67, 0]]}}, "values": {"volume_Å3_per_atom": 30.27, "density_g_per_cm3": 7.26, "formation_energy_eV_per_atom": -0.337, "band_gap_eV": 0.32, "least_direct_gap_eV": 0.38, "magnetic_order": "none"}, "measured": ["Measured at an unlisted temperature: a = 8.429 Å and c = 6.865 Å (Müller et al., Zeitschrift für anorganische und allgemeine Chemie 398, 207, 1973; COD 1527851). The relaxed volume is 0.7% smaller. In the measured cell, the relaxed fractional coordinates put every atom within 0.01 Å of its measured place."], "notes_on_the_results": {"notes": ["Relaxed TlGaTe₂: space group I4/mcm, 8 atoms in the primitive cell, 30.27 Å³ per atom, 7.26 g/cm³", "Neighbours: Tl has 2 Tl at 3.40 Å and 8 Te at 3.56 Å. Ga has 4 Te at 2.65 Å [GaTe₄ tetrahedron, angles 100 to 114°]. Te has 2 Ga at 2.65 Å (80° apart) and 4 Tl at 3.56 Å. The shortest Ga–Ga distance is 3.40 Å.", "Formation energy: −0.337 eV per atom, from hcp Tl (space group P6_3/mmc), α-Ga (space group Cmce) and trigonal Te (space group P3_121).", "Magnetism: no moments survive from a start with parallel spins.", "Band gap (AM05): 0.32 eV, indirect, from the zone-boundary point k = (1, 0, 0) to a point near k = (0.5, 0.5, 0.26). The least direct gap is 0.38 eV, at a point near k = (1, 0, 0.11). Spin–orbit coupling, which is left out, may narrow or close this gap. In our tests on 202 insulators with thallium, pooled over methods from PBE and r²SCAN to hybrids and G₀W₀, it took 0.15 eV off the gap in the median, and up to 1.0. Here k is in the reciprocal axes of the conventional cell."]}, "run_times": {"this_calculation": ["VASP, AM05 single point (8 atoms, 3×3×3 k-mesh, spin-polarised, light settings): 22 s on 16 vCPUs (AMD EPYC).", "The learned potential PET-OMat, finite-difference Hessian to precondition DFT's relaxation, 3 runs (8 atoms): 10 to 11 s each on 4 vCPUs (AMD EPYC), summing to 31 s.", "VASP, AM05 relaxation, 3 runs (8 atoms): from 69 s (45 k-points, 3 steps) to 2.3 min (96 k-points, 3 steps) on 16 vCPUs (AMD EPYC), summing to 4.9 min.", "VASP, AM05 single point with band energies (8 atoms, 96 k-points, bands at 138 k-points): 2.6 min on 16 vCPUs (AMD EPYC).", "Together these used 2.2 vCPU-hours."]}}